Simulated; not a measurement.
{"formula": "Ba3InTc2O9", "space_group": "P6_3/mmc", "property": "plasma frequency and Fermi velocity", "method": {"name": "r²SCAN", "program": "The DFT code and BoltzTraP2 26.3.1", "known_error": "In our tests on 28 metals, its plasma frequencies missed the measured ones by 13% in the median and were mostly too high, most of all in the magnets Fe and FeSn, at 1.7 and 2.6 times the measured."}, "notes": ["BoltzTraP2 interpolated the bands from 183 irreducible k-points. The sums over the Fermi surface are at 300 K, without spin–orbit coupling. The plasma frequency is Drude's, unscreened. All electrons are taken to have one mean free path λ, which isn't calculated. Correlations that make electrons heavier are left out.", "These are the figures of the magnetic order that is given, and can change much with that order.", "The remaining notes are on the crystal's structure and ground state.", "Without a U, r²SCAN can turn an insulating oxide or halide with moments into a metal.", "r²SCAN can give a metal moments that are too large, or that the real one lacks, and can choose the wrong order."], "caution": "Some of these results are doubtful; see the notes after them.", "structure": {"cell": {"a": 5.867, "c": 14.202}, "sites": [["Ba", "2b", 0, 0, 0.25], ["Ba", "4f", "1/3", "2/3", 0.0933], ["In", "2a", 0, 0, 0], ["Tc", "4f", "1/3", "2/3", 0.6622], ["O", "6h", 0.509, 0.018, 0.25], ["O", "12k", 0.1728, 0.3456, 0.5867]], "relaxed_in": "r²SCAN", "starting_structure": "a guess, made by putting other elements into another crystal's structure, and relaxing or resizing it with learned potentials"}, "values": {"plasma_frequency_eV": 0.53, "rms_fermi_velocity_1e5_m_per_s": 0.65, "resistivity_times_mean_free_path_1e-16_ohm_m2": 131, "lowest_plasma_frequency_eV": 0.14, "highest_plasma_frequency_eV": 0.64, "resistivity_times_mean_free_path_along_best_axis_1e-16_ohm_m2": 91.9, "resistivity_times_mean_free_path_along_worst_axis_1e-16_ohm_m2": 863}, "ground_state": {"method": "r²SCAN", "program": "dft", "energy_above_hull_meV_per_atom": 9, "magnetic_order": "antiferromagnetic"}, "notes_on_the_results": {"notes": ["The plasma frequency is 0.64 eV in the ab plane and 0.14 along c, with a root mean square of 0.53. On their own k-mesh, these sums have 0.36 states per eV and atom at the Fermi level.", "The resistivity times λ is 91.9 × 10⁻¹⁶ Ω m² in the ab plane and 863 along c, with a harmonic mean of 131.", "A plasma frequency under 0.2 eV may be mostly the k-mesh's noise.", "The remaining notes are on the crystal's structure and ground state.", "Another structure of this formula, one from Alexandria in space group P-3m1, lies 9 meV per atom below the crystal.", "The Tc ions lie on a symmetry axis and, by a rough count from the net moment, may have their d level partly filled. Uniform strains that split it led to no clearly lower state, but no run started from a Jahn–Teller distortion that alternates from ion to ion. So r²SCAN could have missed a gap that needs such a distortion, or an order of the orbitals or charges.", "The ground state's Fermi level lies about 0.2 eV below a gap of about 1.3 eV, with 2 holes between them for every 30 atoms."]}, "run_times": {"this_property": ["r²SCAN single point with band energies, 5 runs (30 atoms, 324 k-points, spin-polarised): from 69 s (bands at 68 k-points) to 4.8 min (bands at 320 k-points) on 16 vCPUs (Intel Xeon), summing to 13 min.", "BoltzTraP2, band interpolation and Boltzmann transport, 3 runs (30 atoms): from 3 s (8 bands, 35 irreducible k-points) to 4 s (10 bands, 183 irreducible k-points) on 4 vCPUs (Intel Xeon), summing to 10 s.", "Together these used 3.4 vCPU-hours."]}}